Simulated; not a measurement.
{"formula": "BaTiO3", "space_group": "Pm-3m", "property": "the elastic constants, and the bulk, shear and Young's moduli, in HSE06+D3", "method": {"name": "small strains in HSE06, starting from the crystal as relaxed in HSE06+D3", "program": "dft", "run_in": "HSE06+D3", "as_run": ["The DFT code strained the relaxed crystal in HSE06+D3. Its stresses are corrected for a coarse k-mesh by runs of r²SCAN+rVV10."], "in_general": "The crystal is relaxed in HSE06, with D3 dispersion if its ground state is in HSE06+D3 or has layers, chains or molecules, and strained slightly along each independent direction, in its magnetic order. Each cell's atoms are relaxed on a coarse k-mesh, and r²SCAN's change of stress on a fine one corrects for that, except in magnetic, correlated or nearly gapless insulators. The moduli are Hill's means at 0 K. The DFT code relaxes the crystal and each strained cell's atoms, and gives the stresses. Our own scripts combine them and fit the constants."}, "notes": ["The DFT code strained the relaxed crystal in HSE06+D3. Its stresses are corrected for a coarse k-mesh by runs of r²SCAN+rVV10."], "values": {"bulk_modulus_in_HSE06+D3_in_GPa": 198, "shear_modulus_in_HSE06+D3_in_GPa": 131, "Young's_modulus_in_HSE06+D3_in_GPa": 323}, "structure": {"cell": {"a": 3.942}, "sites": [["Ba", "1a", 0, 0, 0], ["Ti", "1b", 0.5, 0.5, 0.5], ["O", "3c", 0, 0.5, 0.5]], "relaxed_in": "HSE06+D3", "starting_structure": "a calculated one from the Materials Project"}, "notes_on_the_results": {"notes": ["Elastic constants in GPa (atoms relaxed under strains of about 1%): C₁₁ = 350, C₁₂ = 121, C₄₄ = 144.", "A polycrystal, by Hill's mean: bulk modulus 198 GPa, shear modulus 131 GPa, Young's modulus 323 GPa, Poisson's ratio 0.23.", "Held at the hybrid's lattice and not its own, and with its atoms relaxed, r²SCAN+rVV10 gives a bulk modulus of 213 GPa and a shear modulus of 134 GPa."]}, "run_times": {"this_calculation": ["r²SCAN+rVV10 relaxation in a fixed cell for the elastic constants, 3 runs (5 atoms, 500 k-points, 1 step): 3 to 22 s each on 4 vCPUs (AMD EPYC), summing to 46 s.", "HSE06+D3 relaxation in a fixed cell for the elastic constants, 2 runs (5 atoms, 5×5×5 k-mesh, 1 step): 8 to 15 s each on 16 vCPUs (AMD EPYC).", "r²SCAN+rVV10 single point for the elastic constants, 4 runs (5 atoms): from 3 s (5×5×5 k-mesh) to 4 s (500 k-points) on 4 vCPUs (AMD EPYC), summing to 14 s.", "Together these used 10 vCPU-minutes."]}}